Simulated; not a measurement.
{"formula": "Cu6Zn3Ge", "space_group": "P2_1/m", "property": "Bader charges", "method": {"name": "r²SCAN, with Bader's analysis of the density", "program": "our DFT code", "known_error": "In our tests on over 100 crystals, our DFT code's and VASP's mean charges of an element differed by 0.01 e in the median, and by about 0.3 e at most, in perchlorates, where our DFT code's match a calculation with all the electrons."}, "notes": ["Sites are numbered by element in the order of the structure's list, and are given only where an element's atoms differ by 0.05 e or more.", "A Bader charge is not an oxidation state: in a salt it's usually smaller, and in an alloy it also counts how the atoms share the space.", "Our own script averages the atoms' charges, and gives any maximum of the density on a bond between two like atoms of a non-metal or metalloid to those atoms.", "Electrons between the atoms, as in an electride, count as an atom's unless the density has a maximum there."], "values": {"mean_charges_e": {"Cu": -0.07, "Zn": 0.17, "Ge": -0.1}, "charges_of_unlike_sites_e": {"Cu1": -0.13, "Cu2": -0.04, "Cu3": -0.04, "Cu4": -0.06, "Cu5": -0.05, "Cu6": -0.09, "Zn1": 0.16, "Zn2": 0.2, "Zn3": 0.15}, "mean_basin_volumes_Å3": {"Cu": 12.2, "Zn": 12.2, "Ge": 15.0}}, "structure": {"cell": {"a": 8.085, "b": 3.729, "c": 8.275, "beta": 91.42}, "sites": [["Cu", "2e", 0.0541, 0.25, 0.4011], ["Cu", "2e", 0.2515, 0.25, 1], ["Cu", "2e", 0.3509, 0.25, 0.3045], ["Cu", "2e", 0.4468, 0.25, 0.5961], ["Cu", "2e", 0.6548, 0.25, 0.1996], ["Cu", "2e", 0.8472, 0.25, 0.7983], ["Zn", "2e", 0.1445, 0.25, 0.6995], ["Zn", "2e", 0.7486, 0.25, 0.501], ["Zn", "2e", 0.9555, 0.25, 0.1018], ["Ge", "2e", 0.5528, 0.25, 0.8833]], "relaxed_in": "r²SCAN", "starting_structure": "a calculated one from the Alexandria database"}, "ground_state": {"method": "r²SCAN", "program": "our DFT code", "energy_above_hull_meV_per_atom": 48, "magnetic_order": "none"}, "run_times": {"this_property": ["Our DFT code, r²SCAN single point with Bader charges (20 atoms, 336 k-points): 61 s on 16 vCPUs (Intel Xeon)."]}}